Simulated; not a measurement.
{"formula": "TiCu6Zn5", "space_group": "Cmmm", "property": "orbital make-up of the electronic states", "method": {"name": "r²SCAN, with Löwdin's projections of the states", "program": "our DFT code", "known_error": "In our tests on 61 crystals, our DFT code and VASP agreed within 0.05 eV on a centre and 1 point on a share nine times in ten, but another choice of orbitals often changes a share by 10 to 60% of itself, and typically moves a centre by 0.1 eV, or by 0.3 for an early metal's d and 0.7 for a metal's p."}, "notes": ["Our DFT code projects the states on free atoms' orbitals, made orthogonal by Löwdin's method, and our own script averages over energy, so counts and shares are approximate.", "A shell's centre is the mean energy of the middle 80% of its filled states, over all its element's atoms, and its marks are the means around their 10% and 90% points. Its count includes its share of the bonds, so a formally empty shell has one too.", "In our tests against measurement (in arXiv:1505.05245 and arXiv:2007.11150), r²SCAN put the d states of Zn and Cd 1.6 to 3.2 eV too high.", "Energies are from the Fermi level, and states are counted down to −12 eV, or −17 for Ti 3d and Zn 3d. A shell may have gaps between its marks, so its centre is a mean and needn't be a level. Weight in a distant band can pull a mark far out, and the centre too.", "Densities of states are of both spins, and are converged to about 5%, except beside narrow peaks and in dips. Those at the Fermi level are averaged over about 0.1 eV, so beside a steep edge they take in its tail."], "caution": "Some of these results are doubtful; see the notes after them.", "values": {"filled_shells": {"Ti 3d": {"electrons_per_atom": 3.2, "centre_eV": -2.04, "lower_mark_eV": -5.3, "upper_mark_eV": -0.2}, "Cu 3d": {"electrons_per_atom": 9.8, "centre_eV": -3.58, "lower_mark_eV": -4.7, "upper_mark_eV": -2.8}, "Zn 3d": {"electrons_per_atom": 10.0, "centre_eV": -7.78, "lower_mark_eV": -8.2, "upper_mark_eV": -7.2}}, "states_at_the_fermi_level_per_eV_per_atom": 0.3, "mean_states_per_eV_per_atom_in_ranges_from_the_fermi_level": {"−1.5 to 0 eV": 0.35, "−0.3 to 0 eV": 0.29, "0 to 0.3 eV": 0.33, "0 to 1.5 eV": 0.45}, "shares_at_the_fermi_level_percent": {"Ti 3d": 40, "Cu 3d": 12, "Zn 3d": 1, "the rest": 47}, "states_at_the_fermi_level_per_eV_per_atom_of_its_element": {"Ti 3d": 1.43, "Cu 3d": 0.071, "Zn 3d": 0.007}}, "structure": {"cell": {"a": 4.204, "b": 12.516, "c": 5.802}, "sites": [["Ti", "2a", 0, 0, 0], ["Cu", "4l", 0, 0.5, 0.2518], ["Cu", "8n", 0, 0.1709, 0.2548], ["Zn", "2d", 0, 0, 0.5], ["Zn", "4i", 0, 0.3357, 0], ["Zn", "4j", 0, 0.3382, 0.5]], "relaxed_in": "r²SCAN", "starting_structure": "a calculated one from the Alexandria database"}, "ground_state": {"method": "r²SCAN", "program": "our DFT code", "energy_above_hull_meV_per_atom": 42, "magnetic_order": "none"}, "notes_on_the_results": {"notes": ["Within 1.5 eV of the Fermi level the density of states, per eV and atom and averaged over about 0.1 eV, is highest (0.56) at +1.35 eV. Within 1.5 eV of the Fermi level it is lowest (0.28) at −0.25 eV.", "The rest of the states lies in shells that aren't named, such as most elements' outer s, or in no orbital, as between the atoms. At the Fermi level it is so large that the named shells are a poor description. Most metals' empty p shells aren't projected on, so their neighbours' counts and shares take in part of that weight.", "The remaining notes are on the crystal's structure and ground state.", "The crystal's relaxation began in space group P2/m with 12 atoms in the primitive cell, and ended within 0.03 Å of the higher symmetry of space group Cmmm."]}, "run_times": {"this_property": ["Our DFT code, r²SCAN single point with density of states (12 atoms, 324 k-points, 2,244-point k-mesh for the density of states): 70 s on 16 vCPUs (AMD EPYC)."]}}